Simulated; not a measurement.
{"formula": "CuMg2GaSe4", "space_group": "I-42m", "property": "point defect", "of": {"defect": "Mg vacancy"}, "method": {"name": "r²SCAN supercell at one k-point, searched from several starting structures in PBEsol, corrected for its size, and set against HSE06's band edges", "program": "VASP 6.6.1, with our DFT code for the band edges and the permittivity, and pydefect 0.10.1 for the correction"}, "notes": ["Charges from +4 to −2 were calculated, in a supercell of 48 atoms whose images lie 10.8 Å apart. There, at one mean-value k-point, away from Γ, VASP relaxed 26 defect structures with PBEsol, and then, with r²SCAN, the best at each charge that the defect held. A relaxation stops, often at its first step in the second functional, once it is predicted to gain under 4 meV more in the first or 8 meV in the second, and that gain is counted. One that runs out of steps may have up to 50 meV left. The size correction (after Kumagai and Oba) uses a static permittivity of 8.4 to 8.6 by axis.", "At a charge of 0 or above, the vacancy's holes can bond the anions around it in many ways. So further starting structures brought those anions together, or moved one towards the empty site. The most promising new structures, if any, were also relaxed in r²SCAN, and count where it finds them clearly lower. A still lower one isn't ruled out.", "The remaining notes are on the crystal's structure and ground state.", "r²SCAN puts Cu's and Ag's filled d levels too high, so such a compound's gap is typically 0.6 to 1.1 eV too narrow, and can close."], "caution": "Some of these results are doubtful; see the notes after them.", "structure": {"cell": {"a": 5.779, "c": 11.509}, "sites": [["Cu", "2a", 0, 0, 0], ["Mg", "4d", 0, 0.5, 0.25], ["Ga", "2b", 0, 0, 0.5], ["Se", "8i", 0.2481, 0.2481, 0.3837]], "relaxed_in": "r²SCAN", "starting_structure": "a calculated one, made by putting other elements into a structure from the Materials Project or the Crystallography Open Database and relaxing it with the learned potential PET-OMat"}, "values": {"host_band_gap_eV": 2.21, "stable_charges": [0, -1, -2], "further_charges_may_be_stable": true, "transition_levels": [{"charges": "0/-1", "above_valence_band_eV": null, "below_conduction_band_eV": null}, {"charges": "-1/-2", "above_valence_band_eV": 1.27, "below_conduction_band_eV": 0.95}], "formation_energy_with_fermi_level_at_valence_band_top_eV": {"+2": 1.97, "0": null, "-1": 2.01, "-2": 3.28}, "formation_energy_with_fermi_level_in_mid_gap_eV": 0.91, "growth_for_these_energies": {"favours_the_defect": "most", "chemical_potentials_from_elements_at_0_K_eV": {"Mg": -2.91}, "in_equilibrium_with": ["the phases into which the crystal would decompose, in its place", "solid MgSe from the Materials Project", "solid MgSe₂ from the Materials Project"]}, "opposite_growth": {"chemical_potentials_from_elements_at_0_K_eV": {"Mg": -2.03}, "in_equilibrium_with": ["the phases into which the crystal would decompose, in its place", "elemental Cu", "solid MgSe from the Materials Project", "solid CuGaSe₂ from the Materials Project", "solid GaSe from the Materials Project"], "adds_to_formation_energy_eV": 0.88}, "unpaired_electrons": {"0": 2, "-1": 1, "-2": 0}}, "ground_state": {"method": "r²SCAN", "program": "our DFT code", "energy_above_hull_meV_per_atom": 30, "magnetic_order": "none"}, "notes_on_the_results": {"notes": ["Aligned by the mean electrostatic potential, HSE06's valence-band top lies 0.66 eV below r²SCAN's, and its conduction-band bottom 0.13 eV above r²SCAN's, whose gap is 1.43 eV with the supercell's settings. Unless it is said below, a deep level stays put while those edges move, so its depth changes by that edge's shift.", "At a charge of 0 the hole has a wide orbital made of the band's own states, so that hole's energy is counted from the valence-band top, and moves with it from r²SCAN to HSE06. It isn't clear whether one of its orbitals shifts with a band edge from r²SCAN to HSE06, which leaves its donor level and its acceptor level unsettled.", "At a charge of −2, its 4 nearest Se (at first 2.56 Å away) move about 0.15 Å inwards. At a charge of −1, with one unpaired electron and 65% of the atoms' spin on four Cu and two Se, its 4 nearest Se (at first 2.56 Å away) move about 0.15 Å inwards. At a charge of 0, with two unpaired electrons and 67% of the atoms' spin on four Cu and three Se, its 4 nearest Se (at first 2.56 Å away) move about 0.1 Å inwards.", "At a charge of +2 it or the atoms near it can rearrange, but the best such structure that was found misses being stable by 0.11 eV where it comes nearest: one Se atom nearby moves 3.1 Å, into the empty site, and then has 3 Se at 2.53 to 2.67 Å.", "These energies put the crystal 30 meV per atom above its competing phases of other formulas, so it is taken as level with them, which narrows the chemical potentials' range or fixes them.", "The following capture's numbers are only for information, and aren't settled, since its level may in truth be shallow. At a charge of −2 the defect can capture a hole from the valence-band top, which frees 1.27 eV. The atoms then move, by 1.0 amu^½ Å in mass-weighted distance, and give 0.10 eV to phonons, so the emission peaks at 1.17 eV. Of that relaxation, 0.07 eV is the correction for the cell's size, mostly for the ions' polarisation beyond it. The motion and its forces are only those within the cell. They relax too little within the cell for the phonons' energy to be told from noise, but by a classical estimate the band is 0.17 eV wide at half its height at 300 K. As it came, that energy is 25 meV, for a Huang–Rhys factor of 3.9, which is only for information. The two states' parabolas cross 3.5 eV up, which is the classical barrier to capture without light. Any error in HSE06's gap passes into these energies.", "With the Fermi level at the conduction-band bottom, Cu on Mg's site and a distant vacancy of Cu together cost 0.8 eV less, so there this vacancy may turn into such a pair.", "These numbers aren't settled, and are only for information. With the Fermi level at the valence-band top, the formation energy came out at 1.86 eV at a charge of 0. Counted from the valence-band top, the runs put the level (0/−1) at 0.15 eV.", "With the Fermi level at the valence-band top, the formation energy is 2.78 eV at a charge of +4, 2.15 eV at +3 and 2.87 eV at +1. By these runs those charges are never stable, and in a larger cell the defect may not keep them.", "With the Fermi level less than 0.57 eV below the conduction-band bottom its energy is below zero, so it would form until it had pushed the Fermi level back.", "The depth of the level (−1/−2) is nearly all the valence-band top's move to HSE06's and the size correction, so it may in truth be shallow. Each charge's spin was chosen at a k-point that splits degenerate levels, and in PBEsol unless another came close there, so a higher one may be the true one. Only the nearest neighbours are listed, so longer bonds may be left out."], "on_the_method": {"known_error": "This sort of defect wasn't checked systematically, but donors' levels deeper than 0.1 eV were 0.4 eV from measured ones on average, and anion vacancies' 0.6 eV; formation energies were 0.5 eV off for Schottky and Frenkel pairs, nearly all in halides, and a like calculation of neutral oxygen vacancies was 0.8 eV off."}}, "run_times": {"this_property": ["Our DFT code, r²SCAN single point (8 atoms, 75 k-points): 12 s on 4 vCPUs (Intel Xeon Platinum 8488C).", "Our DFT code, HSE06 single point with band energies (8 atoms, 75 k-points, bands at 2 k-points): 62 s on 16 vCPUs (AMD EPYC).", "Our DFT code, r²SCAN single point with band energies (8 atoms, 5×5×5 k-mesh, bands at 4 k-points): 7 s on 4 vCPUs (Intel Xeon 6975P-C).", "Our DFT code, r²SCAN DFPT Γ-point phonons, permittivity and Born charges with their ground state (8 atoms, 147 k-points, further k-points of its own for the field's response): 2.2 min on 4 vCPUs (Intel Xeon 6975P-C).", "pydefect, finite-size charge corrections, 32 runs: 2 to 3 s each on 4 vCPUs (AMD EPYC), summing to 71 s.", "Its runs, timed or not, include those on the perfect crystal, and any on an element, but not those behind its hull of competing phases."]}}